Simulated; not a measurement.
{"formula": "KNiF3", "space_group": "Pm-3m", "property": "the bulk modulus, at the volume where the RPA's energy is least", "method": {"name": "the RPA on the bulk modulus, starting from the crystal as relaxed in r²SCAN+U (U = 2.4 eV on Ni)", "program": "VASP 6.6.1; our DFT code", "by_quantity": ["bulk modulus: RPA"], "in_general": "Exact exchange plus correlation in the random-phase approximation (RPA), on r²SCAN's orbitals (usually PBEsol's with Na), at five volumes, without vibrations. The ground state's method gives the curve's shape. Against measurements listed by Goldzak et al. (2022) and Levämäki et al. (2014), it missed on average by 2% for seven simple insulators, 4% for ten nonmagnetic transition metals and 7% for five soft metals. r²SCAN missed by 3, 8 and 6%. VASP gives the exchange and correlation energies, or our DFT code for a soft metal, and the other repeats them only in a separate check. Our own scripts choose the cells, combine and extrapolate the runs, and fit the curve.", "caveats": ["The error is judged from the energies' scatter and their changes with the settings, and from the error of the volume, on which a modulus depends steeply. It leaves out the RPA's own error."]}, "notes": ["VASP calculated the energy by the RPA, with exact exchange, on r²SCAN's orbitals, at 10.60, 11.72, 12.95, 14.31 and 15.82 Å³ per atom.", "The error is judged from the energies' scatter and their changes with the settings, and from the error of the volume, on which a modulus depends steeply. It leaves out the RPA's own error. The calculations went as far as 64 k-points, with reduced cutoffs on the finest mesh."], "values": {"bulk_modulus_by_the_RPA_in_GPa": 93}, "structure": {"cell": {"a": 4.016}, "sites": [["K", "1a", 0, 0, 0], ["Ni", "1b", 0.5, 0.5, 0.5], ["F", "3c", 0, 0.5, 0.5]], "relaxed_in": "r²SCAN+U (U = 2.4 eV on Ni)", "starting_structure": "a measured one from the Crystallography Open Database"}, "notes_on_the_results": {"notes": ["Bulk modulus by the RPA: 93 ± 12 GPa, at zero pressure and without vibrations. That is at 12.93 Å³ per atom, where its energy is least.", "From the same cells r²SCAN+U gives 86 GPa, at its own 12.95 Å³ per atom. The two methods' own moduli differ by no more than the error, so this doesn't settle which is the larger.", "At those volumes the RPA's energy lies 178, 44, 0, 37 and 131 meV per atom above the lowest of them, and r²SCAN+U's figures are 158, 34, 0, 37 and 127.", "It was run with spin, in the magnetic order that it was relaxed in. r²SCAN's orbitals give it up to 1.7 μB on an atom at the smallest volume, and 1.8 at the largest.", "r²SCAN+U's curve is scaled and tilted to fit the RPA's energies, which scatter about it by 2.0 meV per atom. The symmetry is kept, so nothing here tests whether the crystal is stable."], "on_the_method": {"uncertainty_of_the_calculation": {"bulk modulus": "11.8 GPa"}}}, "run_times": {"this_calculation": ["Our DFT code, r²SCAN+U relaxation in a fixed cell, 5 runs (10 atoms, 7×7×7 k-mesh, spin-polarised, 1 step): 5 to 8 s each on 16 vCPUs (AMD EPYC), summing to 31 s."]}}